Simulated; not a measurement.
{"formula": "NH4TlBr3", "space_group": "P1", "property": "relaxed structure and formation energy", "method": {"name": "r²SCAN+rVV10", "program": "our DFT code", "known_error": "On layered crystals in our tests, it missed measured formation enthalpies by 0.08 eV per atom and volumes by 1.9% on average. Its competing phases and elements may have used any of our builds. Put on one zero, their energies agreed within 0.13 meV per atom in nine of ten, but about one magnetic run in fifty ended in another state."}, "notes": ["The values with spin–orbit coupling rest on a further run, with no atom moved. All the others leave it out. In our tests on six compounds, our DFT code and VASP differed by 0.01 eV per atom on average in the coupling's effect on the formation energy.", "The hull is built from a list of measured and predicted phases of these elements, in the same method. Most of those were relaxed by a learned potential and then loosely by DFT, which in a few left the potential's cell as it was.", "Without spin–orbit coupling, which lowers free atoms of Tl, Pb, Bi and Po, the cohesive energy is too high.", "The formation energy leaves out zero-point energy, which matters with so much hydrogen, and in our tests those of compounds rich in N–H bonds lay 0.06 to 0.19 eV per atom below their measured enthalpies.", "A label such as Tl1 counts that element's sites, in the structure's order.", "The formation energy is relative to hcp Tl, N₂ molecules, H₂ molecules and solid Br₂.", "Our list of phases has no other structure of this formula, so none was compared.", "The gap in r²SCAN+rVV10 is typically 20 to 30% too narrow, by our tests."], "caution": "Some of these results are doubtful; see the notes after them.", "values": {"formation_energy_eV_per_atom": -0.618, "energy_above_hull_meV_per_atom": 21, "cohesive_energy_eV_per_atom": 2.94, "band_gap_eV": 1.58, "gap_is_direct": false, "least_direct_gap_eV": 1.68, "density_g_per_cm3": 4.31, "volume_Å3_per_atom": 19.79, "magnetic_order": "none", "formation_energy_with_spin_orbit_eV_per_atom": -0.604, "band_gap_with_spin_orbit_eV": 1.57, "least_direct_gap_with_spin_orbit_eV": 1.68, "dimensions_of_bonding": 3, "is_polar": true, "nearest_neighbours_Å": {"N–H": 1.02, "H–Br": 2.35, "Tl–Br": 2.59}, "neighbours": {"Tl1": "6 Br at 3.25 to 3.53 Å [1 more Br at 4.02 Å]", "Tl2": "5 Br at 2.59 to 3.04 Å", "N1 and N2": "4 H at 1.02 to 1.04 Å", "H1, H2, H3, H4, H5 and H8": "1 N at 1.03 to 1.04 Å, facing 1 Br at 2.35 to 2.49 Å (N–H···Br 157 to 178°)", "H6": "1 N at 1.03 Å, facing 1 Br at 2.62 Å (N–H···Br 150°)", "H7": "1 N at 1.02 Å, facing 1 Br at 2.95 Å (N–H···Br 172°)", "Br1": "1 H at 2.38 Å (bonded to another atom) and 2 Tl at 3.04 and 3.31 Å (Tl–Br–Tl 141°)", "Br2": "1 H at 2.35 Å (bonded to another atom) and 1 Tl at 2.64 Å", "Br3": "2 H at 2.36 and 2.39 Å (bonded to other atoms) and 2 Tl at 3.25 and 3.28 Å (Tl–Br–Tl 160°)", "Br4 and Br5": "2 Tl (1 at 2.59 to 2.72 and 1 at 3.41 to 3.53 Å) (114 to 136° apart)", "Br6": "1 H at 2.36 Å (bonded to another atom) and 2 Tl at 2.64 and 3.29 Å (Tl–Br–Tl 110°)"}, "lowest_mixture_of_other_formulas": [{"formula": "NH4Br", "space_group": "P-43m", "share_of_atoms": 0.444, "formation_energy_eV_per_atom": -0.6, "structure_is_from": "the Materials Project"}, {"formula": "NH4TlBr4", "space_group": "I4_1/a", "share_of_atoms": 0.37, "formation_energy_eV_per_atom": -0.592, "structure_is_from": "OQMD"}, {"formula": "Tl2Br3", "space_group": "C2/c", "share_of_atoms": 0.185, "formation_energy_eV_per_atom": -0.826, "structure_is_from": "the Materials Project"}], "energy_above_that_mixture_meV_per_atom": 21}, "structure": {"cell": {"a": 6.428, "b": 6.687, "c": 8.583, "alpha": 99, "beta": 99.72, "gamma": 95.68}, "sites": [["Tl", "1a", 0, 0, 0], ["Tl", "1a", 0.0072, 0.5023, 0.5217], ["N", "1a", 0.4471, 0.9813, 0.5363], ["N", "1a", 0.5141, 0.4898, 0.0176], ["H", "1a", 0.4036, 0.5362, 0.0852], ["H", "1a", 0.3383, 0.8883, 0.4451], ["H", "1a", 0.5007, 0.3317, 0.9926], ["H", "1a", 0.4336, 0.1325, 0.5323], ["H", "1a", 0.4234, 0.9531, 0.6473], ["H", "1a", 0.4878, 0.5452, -0.088], ["H", "1a", 0.665, 0.5444, 0.0788], ["H", "1a", 0.5987, 0.9538, 0.5249], ["Br", "1a", 0.1192, 0.6561, 0.2279], ["Br", "1a", 0.42, 0.4857, 0.5972], ["Br", "1a", 0.4799, 0.9724, 0.9315], ["Br", "1a", 0.7539, 0.2285, 0.3083], ["Br", "1a", 0.9377, 0.4042, 0.8064], ["Br", "1a", 0.9496, 0.8861, 0.6078]], "relaxed_in": "r²SCAN+rVV10", "before_relaxation": {"source": "a calculated one from the Alexandria database", "space_group": "P1", "cell": {"a": 6.892, "b": 7.283, "c": 8.406, "alpha": 95.08, "beta": 101.22, "gamma": 91.6}, "sites": [["Tl", "1a", 0, 0, 0], ["Tl", "1a", 0.0363, 0.4999, 0.516], ["N", "1a", 0.4727, 0.9556, 0.549], ["N", "1a", 0.4864, 0.5146, 0.0206], ["H", "1a", 0.3659, 0.5243, 0.0782], ["H", "1a", 0.3699, 0.8731, 0.4629], ["H", "1a", 0.4462, 0.4428, 0.9064], ["H", "1a", 0.4501, 0.0943, 0.5366], ["H", "1a", 0.462, 0.9322, 0.6683], ["H", "1a", 0.5302, 0.6501, 0.0049], ["H", "1a", 0.599, 0.4499, 0.0922], ["H", "1a", 0.6153, 0.9259, 0.5355], ["Br", "1a", 0.1593, 0.6788, 0.2464], ["Br", "1a", 0.4199, 0.424, 0.6], ["Br", "1a", 0.5312, 0.9533, 0.9531], ["Br", "1a", 0.7989, 0.2684, 0.2958], ["Br", "1a", 0.9489, 0.3727, 0.794], ["Br", "1a", 0.9586, 0.8506, 0.6085]]}}, "notes_on_the_results": {"notes": ["DFT reaches this structure both by itself and after a learned potential has taken the relaxation's first steps. No distortion of lower symmetry was looked for, except any that an order of spins or orbitals brings, so the crystal may be unstable against one.", "The crystal's relaxation moved far from the starting structure.", "Through its 6 Br, Tl1 shares corners with 6 Tl (Tl–Br–Tl 110 to 160°). Through its 5 Br, Tl2 shares corners with 4 Tl (Tl–Br–Tl 110 to 141°). That count leaves out N.", "The crystal's strongest bonds, judged by their lengths, formed layers before its relaxation, and now form a three-dimensional network. A bond that joins them, Tl–Br, has shortened from 3.78 to 3.25 Å.", "No moments survive from a start with parallel spins.", "The band gap is indirect, from the zone-boundary point k = (0.5, 0.5, −0.5) to a point near k = (0.01, −0.29, 0.18). The least direct gap lies at the zone-boundary point k = (0.5, 0.5, −0.5). Here k is in the reciprocal axes of the conventional cell."]}, "run_times": {"relaxation_and_ground_state": ["The learned potential PET-MAD, first guess at the structure, which DFT may not use (18 atoms): 17 s on 4 vCPUs (AMD EPYC).", "Our DFT code, r²SCAN+rVV10 single point, 2 runs (18 atoms, 30 k-points, spin-polarised): 10 to 12 s each on 16 vCPUs (Intel Xeon).", "Our DFT code, r²SCAN+rVV10 single point (18 atoms, 18 k-points): 5 s on 4 vCPUs (AMD EPYC).", "Our DFT code, r²SCAN+rVV10 relaxation, 5 runs (18 atoms): from 4 s (18 k-points, 2 steps) to 45 s (30 k-points, 17 steps) on 16 vCPUs, summing to 97 s.", "Our DFT code, r²SCAN+rVV10 single point with band energies, 3 runs (18 atoms, 30 k-points): from 4 s (bands at 15 k-points) to 22 s (bands at 114 k-points) on 16 vCPUs, summing to 31 s.", "Our DFT code, r²SCAN+rVV10+SOC single point with band energies (18 atoms, 18 k-points, bands at 13 k-points): 7 s on 16 vCPUs (AMD EPYC).", "Together these used 43 vCPU-minutes."]}}